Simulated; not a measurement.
{"formula": "Ba3Nb6Si4O26", "space_group": "P-62m", "property": "Raman spectrum", "method": {"name": "harmonic modes at Γ, from force constants, Born charges and Raman tensors by perturbation theory in r²SCAN, with Placzek's formula for a powder's areas at 532 nm and 300 K, off resonance", "program": "The DFT code, with our own scripts for the modes, their symmetries and their areas", "known_error": "In our tests on 40 insulators, half of 110 measured Raman lines were met within 1.4%, and nine in ten within 7%; none of those crystals had an imaginary mode at Γ."}, "notes": ["Strongest means of largest area. Widths aren't calculated, and a narrow line may stand taller.", "A mode whose frequency is imaginary or zero has no Raman strength.", "Only a few kinds of bond are examined in naming a mode's motion, so it may also stretch others.", "A negative frequency is an imaginary one.", "Stability away from Γ wasn't calculated.", "The remaining notes are on the crystal's structure and ground state.", "The gap in r²SCAN is typically 20 to 30% too narrow, by our tests."], "caution": "Some of these results are doubtful; see the notes after them.", "structure": {"cell": {"a": 9.05, "c": 7.713}, "sites": [["Ba", "3f", 0.3978, 0, 0], ["Nb", "6i", 0.7619, 0, 0.2565], ["Si", "4h", "1/3", "2/3", 0.2924], ["O", "2d", "1/3", "2/3", 0.5], ["O", "3f", 0.7746, 0, 0], ["O", "3g", 0.7156, 0, 0.5], ["O", "6i", 0.1772, 0, 0.2703], ["O", "12l", 0.1837, 0.696, 0.2138]], "relaxed_in": "r²SCAN", "starting_structure": "a measured one from the Crystallography Open Database"}, "values": {"lines_allowed_by_symmetry": 49, "strongest_line_cm-1": null, "strongest_line_percent_of_area": null, "strongest_line_efficiency_1e-9_per_cm_per_sr": null, "total_efficiency_1e-9_per_cm_per_sr": null, "lines": [{"frequency_cm-1": -123, "symmetry": "E″", "area_percent_of_strongest": null, "kinetic_energy_and_motion": "Nb 95%; stretches Nb–O"}, {"frequency_cm-1": 75, "symmetry": "E′", "area_percent_of_strongest": null, "kinetic_energy_and_motion": "Ba 86%"}, {"frequency_cm-1": 82, "symmetry": "A1′", "area_percent_of_strongest": null, "kinetic_energy_and_motion": "Ba 98%"}, {"frequency_cm-1": 86, "symmetry": "E″", "area_percent_of_strongest": null, "kinetic_energy_and_motion": "Ba 93%"}, {"frequency_cm-1": 95, "symmetry": "E′", "area_percent_of_strongest": null, "kinetic_energy_and_motion": "Ba 62%, O 24%"}, {"frequency_cm-1": 98, "symmetry": "E″", "area_percent_of_strongest": null, "kinetic_energy_and_motion": "Nb 67%, O 22%"}, {"frequency_cm-1": 101, "symmetry": "E′", "area_percent_of_strongest": null, "kinetic_energy_and_motion": "O 69%"}, {"frequency_cm-1": 138, "symmetry": "E′", "area_percent_of_strongest": null, "kinetic_energy_and_motion": "O 82%"}, {"frequency_cm-1": 164, "symmetry": "E′", "area_percent_of_strongest": null, "kinetic_energy_and_motion": "O 71%, Nb 27%"}, {"frequency_cm-1": 164, "symmetry": "A1′", "area_percent_of_strongest": null, "kinetic_energy_and_motion": "O 86%"}, {"frequency_cm-1": 175, "symmetry": "E″", "area_percent_of_strongest": null, "kinetic_energy_and_motion": "Nb 47%, O 46%"}, {"frequency_cm-1": 190, "symmetry": "E′", "area_percent_of_strongest": null, "kinetic_energy_and_motion": "O 86%"}, {"frequency_cm-1": 202, "symmetry": "E″", "area_percent_of_strongest": null, "kinetic_energy_and_motion": "O 93%"}, {"frequency_cm-1": 214, "symmetry": "A1′", "area_percent_of_strongest": null, "kinetic_energy_and_motion": "O 84%, Nb 15%"}, {"frequency_cm-1": 231, "symmetry": "E″", "area_percent_of_strongest": null, "kinetic_energy_and_motion": "O 82%; turns Si₂O₇ groups"}, {"frequency_cm-1": 234, "symmetry": "E′", "area_percent_of_strongest": null, "kinetic_energy_and_motion": "O 80%, Nb 17%"}, {"frequency_cm-1": 234, "symmetry": "A1′", "area_percent_of_strongest": null, "kinetic_energy_and_motion": "O 75%, Nb 25%; turns Si₂O₇ groups"}, {"frequency_cm-1": 244, "symmetry": "E′", "area_percent_of_strongest": null, "kinetic_energy_and_motion": "O 82%"}, {"frequency_cm-1": 272, "symmetry": "E′", "area_percent_of_strongest": null, "kinetic_energy_and_motion": "O 83%"}, {"frequency_cm-1": 284, "symmetry": "E″", "area_percent_of_strongest": null, "kinetic_energy_and_motion": "O 83%"}, {"frequency_cm-1": 300, "symmetry": "E″", "area_percent_of_strongest": null, "kinetic_energy_and_motion": "O 82%"}, {"frequency_cm-1": 308, "symmetry": "E′", "area_percent_of_strongest": null, "kinetic_energy_and_motion": "O 96%"}, {"frequency_cm-1": 311, "symmetry": "A1′", "area_percent_of_strongest": null, "kinetic_energy_and_motion": "O 61%, Nb 36%"}, {"frequency_cm-1": 311, "symmetry": "E′", "area_percent_of_strongest": null, "kinetic_energy_and_motion": "O 69%, Nb 26%"}, {"frequency_cm-1": 313, "symmetry": "E″", "area_percent_of_strongest": null, "kinetic_energy_and_motion": "O 86%; bends Si₂O₇ groups"}, {"frequency_cm-1": 332, "symmetry": "E′", "area_percent_of_strongest": null, "kinetic_energy_and_motion": "O 81%, Nb 17%"}, {"frequency_cm-1": 365, "symmetry": "E′", "area_percent_of_strongest": null, "kinetic_energy_and_motion": "O 83%, Nb 16%"}, {"frequency_cm-1": 373, "symmetry": "E″", "area_percent_of_strongest": null, "kinetic_energy_and_motion": "O 65%, Nb 24%"}, {"frequency_cm-1": 393, "symmetry": "A1′", "area_percent_of_strongest": null, "kinetic_energy_and_motion": "O 95%"}, {"frequency_cm-1": 401, "symmetry": "E′", "area_percent_of_strongest": null, "kinetic_energy_and_motion": "O 58%, Nb 25%, Si 16%"}, {"frequency_cm-1": 415, "symmetry": "E′", "area_percent_of_strongest": null, "kinetic_energy_and_motion": "O 98%"}, {"frequency_cm-1": 415, "symmetry": "A1′", "area_percent_of_strongest": null, "kinetic_energy_and_motion": "O 89%"}, {"frequency_cm-1": 425, "symmetry": "A1′", "area_percent_of_strongest": null, "kinetic_energy_and_motion": "O 59%, Nb 40%"}, {"frequency_cm-1": 444, "symmetry": "E″", "area_percent_of_strongest": null, "kinetic_energy_and_motion": "O 98%; stretches Nb–O"}, {"frequency_cm-1": 455, "symmetry": "E′", "area_percent_of_strongest": null, "kinetic_energy_and_motion": "O 57%, Nb 43%"}, {"frequency_cm-1": 464, "symmetry": "A1′", "area_percent_of_strongest": null, "kinetic_energy_and_motion": "Nb 56%, O 39%"}, {"frequency_cm-1": 501, "symmetry": "E″", "area_percent_of_strongest": null, "kinetic_energy_and_motion": "O 54%, Si 43%; bends Si₂O₇ groups"}, {"frequency_cm-1": 516, "symmetry": "E′", "area_percent_of_strongest": null, "kinetic_energy_and_motion": "O 55%, Si 41%; bends Si₂O₇ groups"}, {"frequency_cm-1": 520, "symmetry": "E″", "area_percent_of_strongest": null, "kinetic_energy_and_motion": "O 58%, Si 30%; bends Si₂O₇ groups"}, {"frequency_cm-1": 544, "symmetry": "E″", "area_percent_of_strongest": null, "kinetic_energy_and_motion": "O 97%; stretches Nb–O"}, {"frequency_cm-1": 559, "symmetry": "E′", "area_percent_of_strongest": null, "kinetic_energy_and_motion": "O 63%, Si 23%; bends Si₂O₇ groups"}, {"frequency_cm-1": 722, "symmetry": "E′", "area_percent_of_strongest": null, "kinetic_energy_and_motion": "O 88%; stretches Nb–O"}, {"frequency_cm-1": 736, "symmetry": "A1′", "area_percent_of_strongest": null, "kinetic_energy_and_motion": "Si 65%, O 33%; stretches Si–O symmetrically"}, {"frequency_cm-1": 807, "symmetry": "E″", "area_percent_of_strongest": null, "kinetic_energy_and_motion": "O 83%, Si 17%; stretches Nb–O"}, {"frequency_cm-1": 898, "symmetry": "E″", "area_percent_of_strongest": null, "kinetic_energy_and_motion": "O 63%, Si 37%; stretches Si–O antisymmetrically"}, {"frequency_cm-1": 906, "symmetry": "E′", "area_percent_of_strongest": null, "kinetic_energy_and_motion": "O 63%, Si 37%; stretches Si–O antisymmetrically"}, {"frequency_cm-1": 1002, "symmetry": "E″", "area_percent_of_strongest": null, "kinetic_energy_and_motion": "O 80%, Si 19%; stretches Si–O antisymmetrically"}, {"frequency_cm-1": 1012, "symmetry": "A1′", "area_percent_of_strongest": null, "kinetic_energy_and_motion": "O 79%, Si 21%; stretches Si–O symmetrically"}, {"frequency_cm-1": 1014, "symmetry": "E′", "area_percent_of_strongest": null, "kinetic_energy_and_motion": "O 73%, Si 26%; stretches Si–O antisymmetrically"}], "optical_modes_by_where_symmetry_allows_them": {"Raman": "11A1′ + 17E″", "infrared": "11A2″", "Raman and infrared": "21E′", "neither Raman nor infrared": "7A1″ + 9A2′"}, "mean_electronic_permittivity": 4.23}, "ground_state": {"method": "r²SCAN", "program": "dft", "energy_above_hull_meV_per_atom": 0, "magnetic_order": "none"}, "notes_on_the_results": {"notes": ["By the unsettled areas, the line of largest area above 50 cm⁻¹, at 311 cm⁻¹ and of symmetry E′, has an efficiency of 67.1 × 10⁻⁹ per cm and steradian, and 10% of the area of all the transverse lines above 50 cm⁻¹. Together, they have 697 × 10⁻⁹ per cm and steradian.", "The line at 444 cm⁻¹ is 91% as strong as the strongest, so a small error could make them change places.", "A spectrum might not resolve the strongest and the lines at 311.3 and 312.6 cm⁻¹. As one line, they would have an efficiency of 89.2 × 10⁻⁹ per cm and steradian, but only vibrations that symmetry makes equal count as one line here.", "No strongest line or area counts as a value, since the structure is unstable as calculated.", "For the three strongest lines by the unsettled areas, the sites with at least 15% of the kinetic energy are: O5 (62%) and Nb (26%) in the E′ line at 311 cm⁻¹; O2 (43%), O3 (22%) and O5 (22%) in the E″ line at 444 cm⁻¹; O5 (62%) and Si (37%) in the E′ line at 906 cm⁻¹. An element's sites are numbered in the structure's order.", "With a least direct gap of only 2.93 eV in r²SCAN, the Raman strengths are rough, and in our test a gap of 1.2 eV gave ZnO the wrong strongest line. They grow fast as a gap narrows, so any error in the gap shows in them, and a laser of 2.33 eV that is near the real gap, or above it, gives other strengths, by resonance.", "An imaginary frequency means that in r²SCAN the crystal would distort along that vibration. Moving the atoms along the vibration at 160i cm⁻¹ would lower the space group to P31m.", "Polar modes are given at their transverse frequencies, with only the Raman area that is scattered within about 15 cm⁻¹ of those. Their longitudinal and oblique waves scatter at other frequencies, up to 1223 cm⁻¹, and are left out of the lines, the total and the shares.", "An imaginary mode, A2″ at 160i cm⁻¹, isn't Raman-active, and so isn't among the lines."]}, "run_times": {"this_property": ["r²SCAN DFPT Γ-point phonons, permittivity and Born charges with their ground state (39 atoms, 36 k-points, further k-points of its own for the field's response): 2.6 min on 16 vCPUs (AMD EPYC).", "r²SCAN DFPT Raman tensors and χ⁽²⁾ with their ground state (39 atoms, 3×3×3 k-mesh, further k-points of its own for the field's response): 7.0 min on 16 vCPUs (AMD EPYC).", "Together these used 2.6 vCPU-hours."]}}